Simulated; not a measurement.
{"formula": "Sc2NbRu3", "space_group": "Cmmm", "property": "optical response and colour of a metal", "method": {"name": "r²SCAN", "program": "dft", "known_error": "In our tests on 21 metals, its reflectance near 633 nm missed the measured one by 4 percentage points in the median, but by 19 to 28 in copper, TiN and AuAl₂, and in an earlier test by 38 in VN."}, "notes": ["The spectrum is that of independent particles, without local fields or spin–orbit coupling. The free electrons' damping isn't calculated, but taken as 0.1 eV. The transitions between bands are smeared by 0.1 eV, and their lifetimes, which would smooth peaks and dips, are left out.", "A reflectance is a flat surface's at normal incidence, and the colour is that of its mirror reflection in daylight. They and ε are means over polarisations. The film is free-standing and has that mean ε, and the sunlight is AM1.5G. The sphere is far smaller than the wavelength, and a value for a range is a mean over photon energy.", "The lowest plasmon is taken as the first energy at which ε₁ rises through zero with an ε₂ under 2, or under 5 if that zero is sharp. The strongest peak of energy loss can lie far higher. Over 8 eV ε₁ often grazes zero, so the plasmon can be many eV wide, and another zero could have counted. Its energy hasn't been tested against measurement."], "caution": "The crystal's structure or ground state is in some doubt; see the notes after the results.", "values": {"unscreened_plasma_energy_of_free_electrons_eV": 5.09, "least_unscreened_plasma_energy_over_polarisations_eV": 4.7, "polarisation_of_plasmon_and_onset": "along a", "lowest_plasmon_eV": 11.34, "interband_onset_eV": null, "reflectance_percent": {"450 nm": 53, "550 nm": 53, "633 nm": 54, "650 nm": 55}, "permittivity_at_633_nm": {"ε1": 8.7, "ε2": 26}, "interband_ε2": {"0.5 eV": 24, "0.75 eV": 24, "1 eV": 12, "1.25 eV": 14, "1.5 eV": 22, "2 eV": 25, "3 eV": 23, "5 eV": 15}, "colour_CIELAB": {"L*": 78, "a*": 0, "b*": 0, "C*": 0}, "sunlight_absorbed_by_an_opaque_piece_percent": 45, "daylight_through_a_10_nm_film_percent": 17, "width_of_hyperbolic_range_eV": 0.0, "absorption_of_a_small_sphere_in_water_um2_per_um3": {"400 to 700 nm": 9.1, "700 to 1350 nm": 4.9}, "mean_interband_ε2_from_800_to_2500_nm": 18}, "structure": {"cell": {"a": 4.496, "b": 13.469, "c": 6.386}, "sites": [["Sc", "2a", 0, 0, 0], ["Sc", "2d", 0, 0, 0.5], ["Sc", "4i", 0, 0.3338, 0], ["Nb", "4j", 0, 0.335, 0.5], ["Ru", "4l", 0, 0.5, 0.258], ["Ru", "8n", 0, 0.17, 0.2616]], "relaxed_in": "r²SCAN", "starting_structure": "a guess, made by putting other elements into another crystal's structure, and relaxing or resizing it with learned potentials"}, "ground_state": {"method": "r²SCAN", "program": "dft", "energy_above_hull_meV_per_atom": 0, "magnetic_order": "none"}, "notes_on_the_results": {"notes": ["The free electrons' plasma energy is 5.09 eV (5.3 along a, 5.2 along b and 4.7 along c). The plasmon is given for light polarised along a, where the crystal conducts best. That polarisation's ε₁ first rises through zero at 1.06 eV, but with an ε₂ of 12 that is too damped to count as a plasmon. The lowest zero that is sharp, or has little loss, is the plasmon at 11.34 eV.", "Up to 8 eV, the mean ε₂ of the transitions between bands has a local peak of 28 at 1.8 eV. For light polarised along a, the ε₂ of the transitions between bands is already over 1 at 0.3 eV, the lowest energy that is looked at, so no onset is given. A clear window, in which it stays under 1 just above the plasmon, is looked for only where the plasmon lies under 5 eV.", "At 633 nm, depending on the polarisation, it reflects 52% along a, 53% along b and 57% along c, a contrast of 4 points by the unrounded values.", "Between 0.5 and 5 eV, a small sphere of it in water absorbs with its most prominent peak at 1.04 eV, where its cross-section for each volume is 8.0 μm² per μm³ and ε is −2.1 + 12i for the polarisation that absorbs most. By 5 eV that cross-section has risen further, to 35. The sphere's plasmon needs ε₁ near −3.5 and a small ε₂.", "From 3.55 eV to 3.74 eV, ε₁ is negative for one polarisation and positive for another. But to count as hyperbolic it has to be larger in size than ε₂ in both, and no such range is 0.05 eV wide. Within that stretch it comes nearest at 3.65 eV, where ε is 1.6 + 23i along a, −1.5 + 23i along b and 0.29 + 22i along c.", "The remaining notes are on the crystal's structure and ground state.", "Learned potentials relaxed some other structures of this formula and put them higher, and DFT didn't calculate them, so one may still be lower."]}, "run_times": {"this_property": ["r²SCAN single point with independent-particle optics (12 atoms, 320 k-points, 80-point k-mesh for the optics, 203 bands, k·p interpolation between the k-points): 4.4 min on 4 vCPUs (Intel Xeon)."]}}